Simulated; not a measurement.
{"formula": "ScNbPd2Sn2", "space_group": "Pmn2_1", "property": "electric field gradients and quadrupole couplings", "method": {"name": "r²SCAN", "program": "dft", "known_error": "In our tests on 74 crystals, 83 quadrupole couplings of various elements lay typically 10% from the measured ones, and within 25% four times in five, though small ones can be far off."}, "notes": ["The gradients are for atoms at rest. Vzz is the tensor's principal value of largest size. A coupling is the size of eQVzz/h, for the isotope's tabulated quadrupole moment Q (Stone, IAEA, INDC(NDS)-0833, 2021). A site's number counts its element's sites in the structure's order.", "Spin–orbit coupling is left out, which can move the gradients at and beside Sn. In our tests it moved some heavy elements' by next to nothing, and Bi's in Bi₂Se₃ by over half.", "The remaining notes are on the crystal's structure and ground state.", "In an intermetallic compound, boride, carbide or silicide of a transition metal, the gap in r²SCAN can be too wide as well as too narrow."], "caution": "Some of these results are doubtful; see the notes after them.", "values": {"sites": {"Sc": {"Vzz_1e21_V_per_m2": 0.99, "asymmetry": 0.38, "isotope": "45Sc", "quadrupole_coupling_size_MHz": 5.28, "highest_NQR_line_MHz": 1.11}, "Nb": {"Vzz_1e21_V_per_m2": -2.27, "asymmetry": 0.57, "Vzz_axis": "at 20° to its shortest bond (to Pd)", "isotope": "93Nb", "quadrupole_coupling_size_MHz": 17.6, "highest_NQR_line_MHz": 2.85}, "Pd1": {"Vzz_1e21_V_per_m2": null}, "Pd2": {"Vzz_1e21_V_per_m2": null}, "Sn1": {"Vzz_1e21_V_per_m2": 3.28, "asymmetry": 0.8}, "Sn2": {"Vzz_1e21_V_per_m2": -3.2, "asymmetry": 0.64}}}, "structure": {"cell": {"a": 4.429, "b": 8.897, "c": 6.283}, "sites": [["Sc", "2a", 0, 0.1219, 0], ["Nb", "2a", 0, 0.6265, 0.0069], ["Pd", "2a", 0, 0.3834, 0.2615], ["Pd", "2a", 0, 0.8659, 0.2456], ["Sn", "2a", 0, 0.1254, 0.4949], ["Sn", "2a", 0, 0.6259, 0.5109]], "relaxed_in": "r²SCAN", "starting_structure": "a calculated one from the Open Quantum Materials Database"}, "ground_state": {"method": "r²SCAN", "program": "dft", "energy_above_hull_meV_per_atom": 12, "magnetic_order": "none"}, "notes_on_the_results": {"notes": ["In 10²¹ V/m², Vzz comes out as +1.1 (asymmetry 0.63) at Pd1 and +1.85 (asymmetry 0.44) at Pd2. That isn't given as a value, since it's what is left of large parts that cancel, on which our codes have disagreed.", "By Löwdin's projections, Nb's d orbitals hold 4.16 electrons, and dxy + dx²−y² − (dxz + dyz)/2 − dz² is −0.11, with z along the axis of Vzz. These counts move charge from anions to cations, so they compare only between sites with like neighbours, and to about 0.03 electron. A positive imbalance makes Vzz more positive, but uneven p orbitals, which aren't counted, often outweigh it.", "The remaining notes are on the crystal's structure and ground state.", "The crystal lies 12 meV per atom above another structure of this formula, one from our own calculations in space group I-42d."]}, "run_times": {"this_property": ["r²SCAN single point with electric field gradients (12 atoms, 144 k-points): 35 s on 4 vCPUs (AMD EPYC).", "r²SCAN single point (12 atoms, 144 k-points): 46 s on 4 vCPUs (AMD EPYC).", "Together these used 5.4 vCPU-minutes."]}}